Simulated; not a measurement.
{"material": "amorphous Hf₁O₁.₇₁N₀.₁₉ on monolayer MoSe₂", "family": "amorphous insulators on monolayer channels", "design": {"channel": "MoSe2", "host": "Hf", "guest": null, "share": 0.3, "nitrogen": 0.1}, "what": "one periodic stack of amorphous Hf₁O₁.₇₁N₀.₁₉ and monolayer MoSe₂, with two interfaces", "formula": "Hf41Mo12H8N8O74Se24", "method": "A stack is periodic, with one perfect trigonal prismatic sheet of 12 formula units between the two faces of a film of the insulator. The film was melted and quenched alone by the learned potential PET-MAD, with every mass set to 25 u, and four hydrogens on each face, which extra anions balance (two H₂O in an oxide). Restraints kept it within 21 Å, the anions apart, and each hydrogen on an anion near its face. That potential, with D3's dispersion, laid the sheet on the film and set the stack's height. Then r²SCAN+rVV10 relaxed its atoms for up to about eight steps at Γ, and r²SCAN at one other k-point lined up the sheet and the film's middle by the potentials at their atoms. The insulator's edges are medians over 6 cells of the glass alone, which PET-MAD quenched and r²SCAN relaxed. They are from PBE0 with 1/ε∞ of exact exchange, in one snapshot of PET-MAD's zero-point and 300 K vibrations. The sheet is cut from the 2H crystal, as r²SCAN+rVV10 relaxes that. Its edges are the free sheet's in HSE06, each moved as spin–orbit coupling moves r²SCAN's. The code is our DFT code, but for the crystal, the spin–orbit shifts and the glass's ε∞, which are VASP's.", "check_against_measurements": {"summary": "This method failed its check, against 20 barriers for holes by photoemission on MoS₂ and WS₂ of one or more layers. A change of insulator was 1.31 eV off (root mean square), where 0.5 was allowed and predicting no change gives 1.28. The values were 1.0 eV off, and the worst, one each of TiO₂ and ZnO, 2.5 eV. Three changes of channel on silica were 0.95 eV off, against 0.57. Six conduction edges by internal photoemission were from 0.4 eV too low to 1.4 eV too high. These figures are from before hydrogen was tethered to the anions in the melt. The channel's gap, which the barrier for electrons subtracts, is unchecked, as are the density, the permittivity and the bonds.", "properties": {}}, "caveats": ["The barriers rest on the dipoles of the film's faces, which the potential and the assumed amount of hydrogen set, and the standard errors leave that out. The potential feels no long-range field, and nothing keeps a film unpolarised. So a stack's barriers are for the film's middle, between faces whose own can differ by 2 eV. An insulator that is grown on a sheet may meet it quite differently, and its screening of the sheet's gap isn't included.", "A stack has a gap if r²SCAN gives it over 0.3 eV at its one k-point. The others are averaged in, and the mean is unsound if they are the majority.", "By our own rule, a cell is partly crystallised if its cations' strongest Bragg peak is over half a perfect crystal's. Glassy ones have 0.15 to 0.4 of it, and some lie between.", "The hybrid's gaps of these glasses can miss those of real films by about 2 eV either way. Silica's is 9.9 eV against a measured 8.9 (Afanas'ev and Stesmans, 2000).", "The quick quench leaves defects in some films, such as molecules of water, or silicon with under four anions."], "this_stack": {"electron_barrier_ev": 2.452, "hole_barrier_ev": 1.045, "r2scan_gap_at_one_k_point_ev": 1.456}, "mean_of_all_stacks": {"electron_barrier_ev": 1.956, "hole_barrier_ev": 1.54, "percent_with_a_gap": 100.0}, "partly_crystallised": false, "strongest_bragg_peak_of_the_cations": 0.332, "closest_pair_across_without_hydrogen": {"atoms": "Se–O", "angstrom": 3.07}, "hydrogens_on_no_anion": 0, "oxygens_with_two_or_more_hydrogens": 1, "quench_ps": 14.7, "structure_from_learned_potential": {"lattice_angstrom": [[11.46, 0.0, 0.0], [-5.73, 9.924, 0.0], [0.0, 0.0, 25.093]], "sites_fractional": [["Mo", 0.1592, 0.6662, 0.07], ["Se", 0.8241, 0.3313, 0.0042], ["Se", 0.8249, 0.3328, 0.1363], ["Mo", 0.3256, 0.9998, 0.071], ["Se", 0.9919, 0.6659, 0.0041], ["Se", 0.9895, 0.6636, 0.1345], ["Mo", 0.1584, 0.1678, 0.0702], ["Se", 0.8251, 0.833, 0.0043], ["Se", 0.8255, 0.8327, 0.1362], ["Mo", 0.3261, 0.5005, 0.0705], ["Se", 0.9917, 0.1663, 0.0043], ["Se", 0.9919, 0.1673, 0.1364], ["Mo", 0.4927, 0.8329, 0.0708], ["Se", 0.1592, 0.4995, 0.0044], ["Se", 0.1585, 0.4998, 0.1361], ["Mo", 0.4919, 0.3335, 0.071], ["Se", 0.1595, 0.0001, 0.0045], ["Se", 0.1578, 0.0009, 0.1356], ["Mo", 0.6585, 0.6658, 0.0704], ["Se", 0.326, 0.3338, 0.0045], ["Se", 0.3249, 0.334, 0.1363], ["Mo", 0.8261, 0.9999, 0.0706], ["Se", 0.4925, 0.6669, 0.0045], ["Se", 0.4928, 0.6663, 0.1366], ["Mo", 0.6584, 0.1659, 0.0709], ["Se", 0.3265, 0.8342, 0.0047], ["Se", 0.3256, 0.8324, 0.1363], ["Mo", 0.823, 0.4974, 0.0696], ["Se", 0.4908, 0.1666, 0.0057], ["Se", 0.492, 0.1664, 0.137], ["Mo", 0.9913, 0.8328, 0.0698], ["Se", 0.6572, 0.4988, 0.0041], ["Se", 0.659, 0.4997, 0.1364], ["Mo", 0.9916, 0.3327, 0.0702], ["Se", 0.6591, 0.9992, 0.0052], ["Se", 0.6595, 0.9996, 0.1367], ["Hf", 0.1789, 0.0208, 0.6036], ["Hf", 0.8427, 0.4508, 0.3873], ["O", 0.1018, 0.0929, 0.5445], ["Hf", 0.1018, 0.2431, 0.7045], ["O", 0.1104, 0.8031, 0.8012], ["N", 0.8697, 0.9354, 0.4829], ["O", 0.8882, 0.7977, 0.2926], ["Hf", 0.8907, 0.9922, 0.5604], ["O", 0.8384, 0.4941, 0.7232], ["Hf", 0.6267, 0.1248, 0.3658], ["O", 0.6577, 0.0108, 0.7711], ["Hf", 0.3965, 0.3283, 0.538], ["O", 0.8826, 0.3153, 0.66], ["Hf", 0.0214, 0.7404, 0.317], ["O", 0.1658, 0.1364, 0.6591], ["Hf", 0.537, 0.0828, 0.5133], ["O", 0.4794, 0.6328, 0.6242], ["O", 0.1401, 0.6418, 0.4885], ["N", 0.5211, 0.4801, 0.4821], ["N", 0.303, 0.001, 0.6703], ["O", 0.3697, 0.144, 0.5712], ["O", 0.9274, 0.1166, 0.2985], ["O", 0.7272, 0.8882, 0.6125], ["Hf", 0.2619, 0.7756, 0.5374], ["Hf", 0.9899, 0.2377, 0.3616], ["N", 0.5961, 0.1285, 0.8906], ["O", 0.656, 0.7844, 0.3081], ["O", 0.0777, 0.439, 0.5646], ["O", 0.0486, 0.5543, 0.7823], ["O", 0.8246, 0.2696, 0.3537], ["O", 0.5447, 0.5079, 0.2729], ["Hf", 0.6419, 0.341, 0.7305], ["N", 0.4923, 0.2897, 0.6711], ["O", 0.5822, 0.492, 0.7302], ["O", 0.0146, 0.0679, 0.3839], ["Hf", 0.7351, 0.4639, 0.5194], ["O", 0.1672, 0.3808, 0.3321], ["O", 0.3007, 0.2402, 0.2684], ["Hf", 0.9078, 0.7659, 0.4523], ["Hf", 0.4892, 0.3358, 0.4246], ["O", 0.4367, 0.9479, 0.5813], ["O", 0.2876, 0.7218, 0.7352], ["O", 0.0369, 0.2517, 0.4482], ["O", 0.0324, 0.7255, 0.3969], ["Hf", 0.616, 0.6386, 0.78], ["Hf", 0.4953, 0.1276, 0.6332], ["O", 0.1884, 0.932, 0.3357], ["Hf", 0.3791, 0.4311, 0.3164], ["O", 0.1411, 0.8213, 0.5853], ["Hf", 0.8518, 0.9414, 0.3335], ["O", 0.7313, 0.2625, 0.7828], ["O", 0.4073, 0.7022, 0.5317], ["O", 0.0231, 0.4579, 0.4022], ["O", 0.7513, 0.6561, 0.6429], ["O", 0.6361, 0.1732, 0.6904], ["O", 0.9482, 0.8155, 0.7145], ["Hf", 0.3432, 0.1181, 0.3207], ["O", 0.5451, 0.7647, 0.4307], ["O", 0.866, 0.3806, 0.4997], ["O", 0.1051, 0.928, 0.4545], ["O", 0.2616, 0.5207, 0.43], ["O", 0.3489, 0.93, 0.4842], ["O", 0.5894, 0.4376, 0.5764], ["O", 0.3474, 0.2664, 0.3628], ["O", 0.5074, 0.9619, 0.3215], ["O", 0.7875, 0.6589, 0.809], ["Hf", 0.4264, 0.5885, 0.4724], ["Hf", 0.531, 0.8264, 0.5968], ["O", 0.4694, 0.6741, 0.8016], ["N", 0.7217, 0.9914, 0.3751], ["O", 0.6293, 0.9547, 0.5282], ["Hf", 0.5478, 0.4982, 0.6449], ["O", 0.2777, 0.4316, 0.5228], ["Hf", 0.231, 0.7353, 0.8131], ["Hf", 0.8217, 0.8628, 0.68], ["Hf", 0.561, 0.1002, 0.8123], ["O", 0.8493, 0.4922, 0.5899], ["Hf", 0.0936, 0.105, 0.4604], ["Hf", 0.6914, 0.6297, 0.3233], ["N", 0.2302, 0.2529, 0.7547], ["O", 0.3009, 0.2236, 0.4669], ["O", 0.5594, 0.2728, 0.4921], ["O", 0.407, 0.0785, 0.3912], ["Hf", 0.7011, 0.9416, 0.4542], ["Hf", 0.3232, 0.1704, 0.7191], ["O", 0.7989, 0.548, 0.445], ["O", 0.1633, 0.4345, 0.6697], ["O", 0.0609, 0.6636, 0.6728], ["O", 0.4172, 0.9021, 0.8085], ["Hf", 0.5209, 0.8129, 0.3505], ["Hf", 0.7959, 0.1675, 0.7251], ["Hf", 0.2, 0.5745, 0.3571], ["O", 0.3822, 0.6159, 0.3238], ["O", 0.8967, 0.0672, 0.7004], ["Hf", 0.9243, 0.6865, 0.6091], ["O", 0.2063, 0.659, 0.8832], ["O", 0.5353, 0.1899, 0.2939], ["Hf", 0.9365, 0.6815, 0.764], ["O", 0.6427, 0.3164, 0.3891], ["Hf", 0.2434, 0.8889, 0.4122], ["O", 0.8276, 0.5572, 0.3273], ["O", 0.9628, 0.8954, 0.6116], ["O", 0.1308, 0.8196, 0.2392], ["O", 0.2797, 0.6915, 0.6103], ["O", 0.8973, 0.162, 0.5674], ["O", 0.4742, 0.1974, 0.7757], ["N", 0.6591, 0.781, 0.7272], ["O", 0.9827, 0.3084, 0.7489], ["Hf", 0.0164, 0.4748, 0.7018], ["Hf", 0.0866, 0.4406, 0.4805], ["Hf", 0.8706, 0.3159, 0.5778], ["O", 0.5308, 0.5081, 0.3744], ["O", 0.4848, 0.8739, 0.6716], ["O", 0.0973, 0.6194, 0.3054], ["Hf", 0.5076, 0.8231, 0.7494], ["O", 0.3133, 0.7695, 0.3844], ["Hf", 0.267, 0.8062, 0.6678], ["O", 0.3515, 0.3823, 0.6113], ["O", 0.862, 0.682, 0.531], ["O", 0.6322, 0.0868, 0.4461], ["O", 0.8002, 0.7689, 0.3911], ["Hf", 0.2713, 0.5043, 0.5982], ["O", 0.6543, 0.2014, 0.5762], ["H", 0.2895, 0.2385, 0.2302], ["H", 0.087, 0.8288, 0.2076], ["H", 0.5795, 0.2834, 0.2832], ["H", 0.1731, 0.7682, 0.2286], ["H", 0.2089, 0.61, 0.9135], ["H", 0.0026, 0.4745, 0.8043], ["H", 0.5443, 0.0543, 0.9174], ["H", 0.6665, 0.2119, 0.9097]]}, "structure_after_r2scan": {"lattice_angstrom": [[11.46, 0.0, 0.0], [-5.73, 9.924, 0.0], [0.0, 0.0, 25.093]], "sites_fractional": [["Mo", 0.0684, 0.6044, 0.072], ["Se", 0.7373, 0.2736, 0.0081], ["Se", 0.7361, 0.272, 0.1396], ["Mo", 0.2363, 0.9393, 0.072], ["Se", 0.9015, 0.6043, 0.006], ["Se", 0.9035, 0.6065, 0.1391], ["Mo", 0.0685, 0.1068, 0.0719], ["Se", 0.7355, 0.7718, 0.0062], ["Se", 0.7361, 0.7717, 0.1389], ["Mo", 0.2365, 0.4402, 0.0722], ["Se", 0.9022, 0.1064, 0.006], ["Se", 0.9029, 0.1054, 0.1393], ["Mo", 0.4047, 0.7719, 0.0718], ["Se", 0.0687, 0.4381, 0.006], ["Se", 0.0701, 0.4397, 0.139], ["Mo", 0.4029, 0.2722, 0.0726], ["Se", 0.0689, 0.9391, 0.0058], ["Se", 0.068, 0.9402, 0.1367], ["Mo", 0.5692, 0.605, 0.0726], ["Se", 0.2367, 0.2732, 0.006], ["Se", 0.2352, 0.2732, 0.1381], ["Mo", 0.7369, 0.9393, 0.0726], ["Se", 0.4036, 0.6053, 0.0057], ["Se", 0.4034, 0.6057, 0.1388], ["Mo", 0.5691, 0.1053, 0.0731], ["Se", 0.2363, 0.7721, 0.0059], ["Se", 0.238, 0.7708, 0.1364], ["Mo", 0.7361, 0.4396, 0.0734], ["Se", 0.4031, 0.1059, 0.0063], ["Se", 0.4018, 0.1048, 0.1391], ["Mo", 0.9017, 0.7712, 0.072], ["Se", 0.57, 0.4385, 0.0065], ["Se", 0.5687, 0.4386, 0.1394], ["Mo", 0.9035, 0.2721, 0.0732], ["Se", 0.5706, 0.9396, 0.0063], ["Se", 0.5701, 0.9383, 0.1389], ["Hf", 0.203, 0.0367, 0.6043], ["Hf", 0.8691, 0.4683, 0.3872], ["O", 0.1252, 0.1088, 0.5447], ["Hf", 0.1254, 0.2622, 0.7039], ["O", 0.1261, 0.8109, 0.8061], ["N", 0.8948, 0.952, 0.4827], ["O", 0.9132, 0.816, 0.2923], ["Hf", 0.9152, 0.006, 0.5608], ["O", 0.8605, 0.5087, 0.7229], ["Hf", 0.6548, 0.1433, 0.3655], ["O", 0.6787, 0.0271, 0.7702], ["Hf", 0.4209, 0.344, 0.5376], ["O", 0.9068, 0.3306, 0.6587], ["Hf", 0.0458, 0.7562, 0.3175], ["O", 0.187, 0.1518, 0.6596], ["Hf", 0.5598, 0.0986, 0.5124], ["O", 0.5029, 0.6485, 0.6231], ["O", 0.165, 0.6571, 0.4885], ["N", 0.5464, 0.4958, 0.4815], ["N", 0.3265, 0.018, 0.6693], ["O", 0.3931, 0.1592, 0.5707], ["O", 0.9535, 0.1352, 0.298], ["O", 0.7507, 0.9012, 0.6126], ["Hf", 0.287, 0.7918, 0.5368], ["Hf", 0.0164, 0.2557, 0.3614], ["N", 0.6105, 0.1468, 0.8903], ["O", 0.6812, 0.8027, 0.308], ["O", 0.1004, 0.4502, 0.5635], ["O", 0.0741, 0.569, 0.7809], ["O", 0.8519, 0.2883, 0.3531], ["O", 0.5709, 0.5282, 0.2718], ["Hf", 0.6632, 0.3563, 0.7305], ["N", 0.514, 0.3047, 0.6708], ["O", 0.6038, 0.5072, 0.7294], ["O", 0.0389, 0.0855, 0.3838], ["Hf", 0.7592, 0.4806, 0.5185], ["O", 0.1936, 0.3967, 0.3313], ["O", 0.339, 0.2608, 0.2665], ["Hf", 0.9322, 0.7824, 0.452], ["Hf", 0.5129, 0.3501, 0.424], ["O", 0.459, 0.9622, 0.5814], ["O", 0.3097, 0.7398, 0.734], ["O", 0.0619, 0.2682, 0.4481], ["O", 0.0582, 0.742, 0.3971], ["Hf", 0.634, 0.6511, 0.78], ["Hf", 0.5203, 0.1457, 0.6321], ["O", 0.2146, 0.949, 0.3358], ["Hf", 0.4055, 0.4478, 0.3158], ["O", 0.1664, 0.8382, 0.5848], ["Hf", 0.8775, 0.9597, 0.3329], ["O", 0.7514, 0.2773, 0.7828], ["O", 0.4324, 0.7193, 0.531], ["O", 0.0501, 0.4744, 0.4016], ["O", 0.7762, 0.6722, 0.6431], ["O", 0.6615, 0.1926, 0.6893], ["O", 0.9684, 0.8301, 0.7178], ["Hf", 0.3709, 0.1338, 0.3208], ["O", 0.5702, 0.7827, 0.4304], ["O", 0.8878, 0.3948, 0.4988], ["O", 0.1296, 0.9452, 0.4537], ["O", 0.2881, 0.5375, 0.4288], ["O", 0.3734, 0.9458, 0.4835], ["O", 0.6134, 0.4535, 0.5763], ["O", 0.371, 0.2812, 0.3619], ["O", 0.5295, 0.9795, 0.3219], ["O", 0.8039, 0.6669, 0.8096], ["Hf", 0.4525, 0.6057, 0.4715], ["Hf", 0.5559, 0.8422, 0.5961], ["O", 0.4903, 0.6913, 0.8014], ["N", 0.7456, 0.0091, 0.3747], ["O", 0.6521, 0.97, 0.528], ["Hf", 0.5721, 0.5156, 0.6441], ["O", 0.3034, 0.4501, 0.5216], ["Hf", 0.2538, 0.7496, 0.8113], ["Hf", 0.8451, 0.8785, 0.6809], ["Hf", 0.5813, 0.1155, 0.8114], ["O", 0.8743, 0.5081, 0.5892], ["Hf", 0.1179, 0.121, 0.4605], ["Hf", 0.7168, 0.6481, 0.3226], ["N", 0.2586, 0.2796, 0.7531], ["O", 0.3244, 0.2398, 0.4669], ["O", 0.5816, 0.2884, 0.4921], ["O", 0.4322, 0.0974, 0.3917], ["Hf", 0.7258, 0.9603, 0.4539], ["Hf", 0.345, 0.1877, 0.7183], ["O", 0.8254, 0.566, 0.4446], ["O", 0.1868, 0.4527, 0.6687], ["O", 0.0835, 0.6808, 0.6721], ["O", 0.4367, 0.9197, 0.8069], ["Hf", 0.5455, 0.8307, 0.3501], ["Hf", 0.8197, 0.1851, 0.7247], ["Hf", 0.226, 0.5912, 0.356], ["O", 0.4086, 0.6328, 0.3234], ["O", 0.9183, 0.0821, 0.7013], ["Hf", 0.9478, 0.7019, 0.6084], ["O", 0.2459, 0.6647, 0.8801], ["O", 0.5657, 0.2095, 0.2951], ["Hf", 0.9557, 0.6936, 0.7657], ["O", 0.6698, 0.3343, 0.3898], ["Hf", 0.2682, 0.9056, 0.412], ["O", 0.8524, 0.5749, 0.3276], ["O", 0.9882, 0.9112, 0.6134], ["O", 0.1434, 0.8411, 0.2397], ["O", 0.301, 0.7046, 0.6093], ["O", 0.9182, 0.1741, 0.5677], ["O", 0.4937, 0.211, 0.7748], ["N", 0.6791, 0.7932, 0.7271], ["O", 0.0051, 0.3264, 0.7482], ["Hf", 0.0387, 0.4919, 0.6999], ["Hf", 0.1147, 0.4568, 0.4797], ["Hf", 0.8939, 0.3302, 0.5763], ["O", 0.5558, 0.5239, 0.3735], ["O", 0.5084, 0.8898, 0.6707], ["O", 0.1215, 0.6361, 0.305], ["Hf", 0.5301, 0.8403, 0.7484], ["O", 0.3369, 0.7851, 0.3842], ["Hf", 0.2911, 0.8236, 0.6657], ["O", 0.3743, 0.3975, 0.6108], ["O", 0.8847, 0.6991, 0.5309], ["O", 0.6572, 0.1046, 0.4461], ["O", 0.8255, 0.7855, 0.3908], ["Hf", 0.2949, 0.5196, 0.5973], ["O", 0.6782, 0.2168, 0.5753], ["H", 0.3509, 0.267, 0.2283], ["H", 0.0968, 0.8701, 0.2152], ["H", 0.6118, 0.3042, 0.2859], ["H", 0.1757, 0.791, 0.219], ["H", 0.298, 0.6237, 0.8903], ["H", 0.0325, 0.487, 0.802], ["H", 0.5613, 0.0772, 0.9191], ["H", 0.6832, 0.2323, 0.9074]]}, "definitions": "The barrier for holes is the channel's valence edge less the insulator's, and that for electrons is the insulator's conduction edge less the channel's. By our own rule, the glass's valence edge passes over one filled level for every 20 anions, which in oxides usually puts it 0.2 to 0.7 eV under the highest, and with nitrogen can put it further. Its conduction edge passes over up to as many empty levels that are spread over fewer than ten atoms.", "run_times": ["r²SCAN and HSE06 on the channel in our DFT code, 2 runs (3 to 12 atoms): 10 to 58 s each on 16 vCPUs (AMD EPYC).", "melt, quench and vibrations of the glass with PET-MAD, 6 runs (99 atoms): 1,754 to 2,446 s each on 4 vCPUs (AMD EPYC).", "r²SCAN relaxation of the glass in our DFT code, 6 runs (99 atoms): 129 to 827 s each on 16 vCPUs (AMD EPYC, Intel Xeon).", "levels of the glass in our DFT code, once with HSE06 and twice with dielectric-dependent PBE0, 6 runs (99 atoms): 423 to 873 s each on 16 vCPUs (AMD EPYC, Intel Xeon).", "melt and quench of the film with PET-MAD, 16 runs (131 atoms): 1,026 to 1,591 s each on 4 vCPUs (AMD EPYC, Intel Xeon).", "relaxation of the sheet on the film with PET-MAD and D3, 16 runs (167 atoms): 233 to 711 s each on 4 vCPUs (AMD EPYC, Intel Xeon).", "r²SCAN+rVV10 relaxation of the stack in our DFT code, 16 runs (167 atoms): 104 to 283 s each on 16 vCPUs (AMD EPYC, Intel Xeon)."]}